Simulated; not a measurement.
{"formula": "CsRb2V3F12", "space_group": "P-1", "property": "effective masses", "method": {"name": "r²SCAN+U without spin–orbit coupling or phonons, as the bare bands' conductivity masses, averaged over each edge's carriers at 300 K", "program": "The DFT code and BoltzTraP2 26.3.1"}, "notes": ["A carrier's mass is the harmonic mean over directions.", "The distance to the next band is the least at one k-point, among the states within 0.1 eV of the edge.", "A density-of-states mass is that of one band with both spins which would hold as many carriers.", "The moments are held in their order, which a real crystal may have lost at 300 K. Another order, even of nearly the same energy, can halve or double a heavy mass.", "Values are capped at 50 mₑ. A heavier mass is only rough, and the interpolation's noise can make it far too light.", "These masses can depend strongly on the U, and with the same U two codes differed by a quarter in one of our tests. Real carriers in such a crystal may hop as small polarons, which are left out.", "Coordinates of k are in the reciprocal axes of the conventional cell.", "The remaining notes are on the crystal's structure and ground state.", "The crystal's structure is within 0.1 Å of space group C2/m.", "In our tests on five chlorides and bromides, the gap in r²SCAN with a U was up to 1.5 eV too narrow. We have tested no fluoride, whose gap may be several eV too narrow.", "r²SCAN+U can choose the wrong magnetic order, or give one to a crystal that really has none.", "With a U, an order of the d orbitals can distort a crystal far more than it really does."], "caution": "Some of these results are doubtful; see the notes after them.", "structure": {"cell": {"a": 7.417, "b": 7.492, "c": 7.499, "alpha": 60.11, "beta": 63.69, "gamma": 63.88}, "sites": [["Cs", "1a", 0, 0, 0], ["Rb", "2i", 0.1279, 0.6564, 0.6512], ["V", "1d", 0.5, 0, 0], ["V", "1e", 0.5, 0.5, 0], ["V", "1f", 0.5, 0, 0.5], ["F", "2i", 0.2109, 0.0588, 0.5475], ["F", "2i", 0.2116, 0.5473, 0.0566], ["F", "2i", 0.2211, 0.1212, 0.1281], ["F", "2i", 0.432, 0.1035, 0.7338], ["F", "2i", 0.432, 0.7235, 0.1023], ["F", "2i", 0.4942, 0.2929, 0.3028]], "relaxed_in": "r²SCAN+U (U = 1 eV on V)", "starting_structure": "a calculated one from the Alexandria database"}, "values": {"electron_mass_mₑ": "over 50", "electron_masses_by_direction_mₑ": {"at 7° from [01−1]": 47, "at 21° from [10−1]": "over 50", "along [111]": "over 50"}, "electron_density_of_states_mass_mₑ": 20, "effective_density_of_conduction_states_at_300_K_per_cm3": 2.3e+21, "conduction_bottom_at": "Γ", "distance_to_the_next_conduction_band_of_its_spin_eV": 0.0, "distance_to_the_conduction_bottom_of_the_other_spin_eV": 1.23, "hole_mass_mₑ": "over 50", "hole_masses_by_direction_mₑ": {"at 16° from a": 38, "at 20° from [1−10]": "over 50", "at 13° from the normal to the ab plane": "over 50"}, "hole_density_of_states_mass_mₑ": 16, "effective_density_of_valence_states_at_300_K_per_cm3": 1.6e+21, "valence_top_at": "zone-boundary point k = (0.5, 0.5, 0.5)", "distance_to_the_next_valence_band_of_its_spin_eV": 0.04, "distance_to_the_valence_top_of_the_other_spin_eV": "over 3"}, "ground_state": {"method": "r²SCAN+U", "program": "dft", "energy_above_hull_meV_per_atom": 26, "magnetic_order": "ferromagnetic", "kind_of_order_is_decided_in_this_method": false}, "notes_on_the_results": {"notes": ["The conduction band comes within 0.02 eV of its bottom at the zone-boundary point k = (0.5, 0.5, 0.5) too.", "Electrons, whose edge lies at Γ: 46.7 mₑ at 7° from [01−1], 230 at 21° from [10−1] and 750 along [111], with a harmonic mean of 110. Their band comes within 0.02 eV of that edge at the zone-boundary point k = (0.5, 0.5, 0.5), where the gap counts as direct. Their density-of-states mass, that of one band with both spins which would hold as many carriers as all their valleys do, is 20.5 mₑ. At the edge's own wavevector, the next band of its spin lies 0.08 eV higher. Among the states within 0.1 eV of the edge, that vertical distance falls to zero. The other spin's edge lies about 1.23 eV higher.", "Holes, whose edge lies at the zone-boundary point k = (0.5, 0.5, 0.5): 38.5 mₑ at 16° from a, 130 at 20° from [1−10] and 290 at 13° from the normal to the ab plane, with a harmonic mean of 80. Their density-of-states mass, that of one band with both spins which would hold as many carriers as all their valleys do, is 15.6 mₑ. At the edge's own wavevector, the next band of its spin lies 0.13 eV lower. Among the states within 0.1 eV of the edge, that vertical distance falls to about 0.04 eV. The other spin's edge lies about 3.06 eV lower.", "HSE06 puts the conduction bottom at zone-boundary point k = (0.5, 0, 0), so the electrons' masses may differ from these.", "HSE06 puts the valence top at zone-boundary point k = (0.5, 0, 0), so the holes' masses may differ from these.", "The gap of these bands, 1.70 eV, is well under HSE06's, 3.33, but HSE06 can overstate the gaps of such compounds, so either may be the nearer.", "A check of the slopes at some points suggests that the interpolation makes the electrons about 10% too heavy.", "The remaining notes are on the crystal's structure and ground state.", "The crystal's relaxation moved far from the starting structure.", "The crystal's relaxation began in space group R-3m with 18 atoms in the primitive cell, and didn't keep that symmetry.", "The magnetic order is undecided, since an order that lay near or below parallel spins in rougher runs has no final run on this structure."], "on_the_method": {"known_error": "We have no test on magnets or on bands as narrow as its electrons' and holes', whose masses depend strongly on the functional and the U, and whose real carriers often hop as small polarons."}}, "run_times": {"this_property": ["r²SCAN+U single point with band energies, 4 runs (18 atoms, 128 k-points, spin-polarised): from 18 s (bands at 81 k-points) to 86 s (bands at 320 k-points) on 16 vCPUs, summing to 3.1 min.", "BoltzTraP2, band interpolation and Boltzmann transport (18 atoms, 8 bands, 147 irreducible k-points): 6 s on 4 vCPUs (AMD EPYC).", "Together these used 50 vCPU-minutes."]}}